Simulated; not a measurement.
{"formula": "CaVO2", "space_group": "R-3m", "property": "relaxed structure and formation energy", "method": {"name": "r²SCAN+U (U = 1 eV on V)", "program": "dft", "known_error": "On oxides and halides with a U in our tests, it missed measured formation enthalpies by 0.03 eV per atom and volumes by 1% on average. Its competing phases and elements may have used any of our builds. Put on one zero, their energies agreed within 0.13 meV per atom in nine of ten, but about one magnetic run in fifty ended in another state."}, "notes": ["A learned potential took the relaxation's first steps, and DFT finished it. No distortion of lower symmetry was looked for, except any that an order of spins or orbitals brings, so the crystal may be unstable against one.", "The hull is built from a list of measured and predicted phases of these elements, in the same method. Most of those were relaxed by a learned potential and then loosely by DFT, which in a few left the potential's cell as it was.", "The energies of the metals with a U, and of O₂, F₂ and Cl₂, each have a shift that is fitted to measured formation enthalpies.", "The formation energy is relative to fcc Ca, V's fitted energy and O₂'s fitted energy.", "Its gap is called direct or indirect in the zone of the magnetic cell, which is 4 times as large as the crystal's primitive cell and folds its bands.", "In our tests on oxides, the gap in r²SCAN with a U missed measured ones by 0.5 eV on average, and was about as often too wide as too narrow.", "r²SCAN+U can choose the wrong magnetic order, or give one to a crystal that really has none."], "caution": "Some of these results are doubtful; see the notes after them.", "values": {"formation_energy_eV_per_atom": -2.71, "energy_above_hull_meV_per_atom": 26, "band_gap_eV": 2.55, "gap_is_direct": false, "least_direct_gap_eV": 2.58, "density_g_per_cm3": 4.4, "volume_Å3_per_atom": 11.61, "magnetic_order": "antiferromagnetic", "kind_of_order_is_decided_in_this_method": true, "net_moment_μB_per_formula_unit": 0.0, "dimensions_of_bonding": 3, "is_polar": false, "nearest_neighbours_Å": {"V–O": 2.2, "Ca–O": 2.33}, "neighbours": {"Ca": "6 O at 2.33 Å [CaO₆ octahedron]", "V": "6 O at 2.20 Å [VO₆ octahedron, angles 85 to 95°]", "O": "3 V at 2.20 Å and 3 Ca at 2.33 Å"}, "shortest_distances_of_other_pairs_Å": {"Ca–V": 3.17, "Ca–Ca": 3.23, "V–V": 3.23}, "lowest_mixture_of_other_formulas": [{"formula": "CaV2O4", "space_group": "P2_1/c", "share_of_atoms": 0.583, "formation_energy_eV_per_atom": -2.81, "structure_is_from": "the Materials Project"}, {"formula": "CaO", "space_group": "Fm-3m", "share_of_atoms": 0.333, "formation_energy_eV_per_atom": -3.293, "structure_is_from": "the Materials Project"}, {"formula": "V", "share_of_atoms": 0.083}], "energy_above_that_mixture_meV_per_atom": 26}, "structure": {"cell": {"a": 3.229, "c": 15.419}, "sites": [["Ca", "3a", 0, 0, 0], ["V", "3b", 0, 0, 0.5], ["O", "6c", 0, 0, 0.2422]], "relaxed_in": "r²SCAN+U (U = 1 eV on V)", "before_relaxation": {"source": "a calculated one from the Open Quantum Materials Database", "space_group": "R-3m", "cell": {"a": 3.28, "c": 15.368}, "sites": [["Ca", "3a", 0, 0, 0], ["V", "3b", 0, 0, 0.5], ["O", "6c", 0, 0, 0.2434]]}}, "notes_on_the_results": {"notes": ["Through its 6 O, Ca shares edges with 6 Ca and 6 V, and corners with 6 V. Through its 6 O, V shares edges with 6 Ca and 6 V, and corners with 6 Ca.", "Another structure of this formula, one from the Materials Project in space group I4/m, lies 167 meV per atom above the crystal.", "The lowest calculated mixture of competing phases rests on the fitted energy of V, with which that metal's compounds are usually off by 0.1 eV for each of its atoms, and seldom by over 0.3. Alloys and other metal-rich compounds of V are left out in r²SCAN+U, and one of them might lower the mixture.", "In rougher runs, whose k-points may differ, another magnetic order lies only 0.8 meV per V above the one that is given, and has a gap in r²SCAN+U that is about 0.4 eV narrower.", "A non-collinear magnetic order, of which none was calculated, is likely to be lower.", "In its magnetic order, a distortion strains the crystal by up to 0.4% and shifts atoms by up to 0.03 Å, which is averaged out in the structure that is given.", "Occupations of the d shells' natural orbitals, out of 1 for each spin, with U = 1 eV on V: V, majority 0.97 × 2, 0.96, 0.16 × 2 and minority 0.13 × 2, 0.05 × 3."]}, "run_times": {"relaxation_and_ground_state": ["The learned potential PET-OMat, first guess at the structure, which DFT may not use (4 atoms): 9 s on 4 vCPUs (AMD EPYC).", "r²SCAN+U single point, 13 runs: from 4 s (8 atoms, 128 k-points, spin-polarised, light settings) to 13 s (16 atoms, 64 k-points, spin-polarised, light settings) on 4 vCPUs (AMD EPYC), summing to 90 s.", "r²SCAN+U single point, 3 runs (spin-polarised): from 6 s (16 atoms, 64 k-points, light settings) to 16 s (16 atoms, 216 k-points) on 16 vCPUs (AMD EPYC), summing to 30 s.", "r²SCAN+U relaxation (4 atoms, 196 k-points, spin-polarised, 6 steps): 5 s on 4 vCPUs (AMD EPYC).", "r²SCAN+U relaxation, 2 runs (spin-polarised, 5 steps): 7 s (16 atoms, 48 k-points) and 7 s (8 atoms, 108 k-points) on 16 vCPUs (AMD EPYC).", "r²SCAN+U single point with band energies, 3 runs (16 atoms, 216 k-points, spin-polarised): from 15 s (bands at 26 k-points) to 25 s (bands at 40 k-points) on 16 vCPUs (AMD EPYC), summing to 65 s.", "Together these used 36 vCPU-minutes."]}}